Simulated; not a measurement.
{"formula": "SrAl2S4", "space_group": "Fddd", "property": "electric field gradients and quadrupole couplings", "method": {"name": "r²SCAN", "program": "dft", "known_error": "In our tests on 74 crystals, 83 quadrupole couplings of various elements lay typically 10% from the measured ones, and within 25% four times in five, though small ones can be far off."}, "notes": ["The gradients are for atoms at rest. Vzz is the tensor's principal value of largest size. A coupling is the size of eQVzz/h, for the isotope's tabulated quadrupole moment Q (Stone, IAEA, INDC(NDS)-0833, 2021). A site's number counts its element's sites in the structure's order.", "The remaining notes are on the crystal's structure and ground state.", "The gap in r²SCAN is typically 20 to 30% too narrow, by our tests."], "caution": "Some of these results are doubtful; see the notes after them.", "values": {"sites": {"Sr1": {"Vzz_1e21_V_per_m2": 3.46, "asymmetry": 0.15, "isotope": "87Sr", "quadrupole_coupling_size_MHz": 25.5, "highest_NQR_line_MHz": 4.25}, "Sr2": {"Vzz_1e21_V_per_m2": 3.83, "asymmetry": 0.07, "isotope": "87Sr", "quadrupole_coupling_size_MHz": 28.2, "highest_NQR_line_MHz": 4.7}, "Sr3": {"Vzz_1e21_V_per_m2": 3.68, "asymmetry": 0.16, "isotope": "87Sr", "quadrupole_coupling_size_MHz": 27.2, "highest_NQR_line_MHz": 4.52}, "Al1": {"Vzz_1e21_V_per_m2": -1.33, "asymmetry": 0.13, "Vzz_axis": "at 21° to its shortest bond (to S)", "isotope": "27Al", "quadrupole_coupling_size_MHz": 4.73, "highest_NQR_line_MHz": 1.41}, "Al2": {"Vzz_1e21_V_per_m2": -1.27, "asymmetry": 0.07, "Vzz_axis": "at 26° to its shortest bond (to S)", "isotope": "27Al", "quadrupole_coupling_size_MHz": 4.48, "highest_NQR_line_MHz": 1.34}, "S1": {"Vzz_1e21_V_per_m2": -4.85, "asymmetry": 0.85, "isotope": "33S", "quadrupole_coupling_size_MHz": 8.13, "highest_NQR_line_MHz": 4.53}, "S2": {"Vzz_1e21_V_per_m2": -4.37, "asymmetry": 0.97, "isotope": "33S", "quadrupole_coupling_size_MHz": 7.33, "highest_NQR_line_MHz": 4.2}, "S3": {"Vzz_1e21_V_per_m2": 5.44, "asymmetry": 0.55, "isotope": "33S", "quadrupole_coupling_size_MHz": 9.13, "highest_NQR_line_MHz": 4.79}, "S4": {"Vzz_1e21_V_per_m2": 6.16, "asymmetry": 0.53, "isotope": "33S", "quadrupole_coupling_size_MHz": 10.3, "highest_NQR_line_MHz": 5.4}}}, "structure": {"origin_choice": 2, "cell": {"a": 12.174, "b": 20.55, "c": 21.04}, "sites": [["Sr", "8a", 0.125, 0.125, 0.125], ["Sr", "8b", 0.125, 0.125, 0.625], ["Sr", "16g", 0.125, 0.125, 0.3736], ["Al", "32h", 0.084, 0.303, 0.2499], ["Al", "32h", 0.1219, 0.2627, 0.7504], ["S", "32h", 0.0007, 0, 0.9189], ["S", "32h", 0.0009, 0.2503, 0.6693], ["S", "32h", 0.0097, 0.3459, 0.4992], ["S", "32h", 0.014, 0.0747, 0.7507]], "relaxed_in": "r²SCAN", "starting_structure": "a calculated one from the Materials Project"}, "ground_state": {"method": "r²SCAN", "program": "dft", "energy_above_hull_meV_per_atom": 0, "magnetic_order": "none"}, "notes_on_the_results": {"notes": ["By Löwdin's projections, Al1's p orbital along the axis of Vzz holds 0.54 electrons, and the two across it 0.52 each on average; Al2's p orbital along the axis of Vzz holds 0.54 electrons, and the two across it 0.53 each on average. These counts move charge from anions to cations, so they compare only between sites with like neighbours, and to about 0.03 electron. In our tests an imbalance of under 0.2 electron followed the gradient poorly.", "Where the asymmetry is near 1, Vzz's sign and axis say little."]}, "run_times": {"this_property": ["r²SCAN single point with electric field gradients (56 atoms, 32 k-points): 15 s on 16 vCPUs (AMD EPYC).", "r²SCAN single point (56 atoms, 32 k-points): 38 s on 16 vCPUs (AMD EPYC).", "Together these used 14 vCPU-minutes."]}}